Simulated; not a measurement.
{"formula": "Mn5(AsO4)3Cl", "space_group": "P6_3/m", "property": "magnetic ordering temperature, exchange couplings and magnons", "method": {"name": "r²SCAN+U (U = 1.7 eV on Mn) fit to collinear orders' energies, with a classical Monte Carlo", "program": "The DFT code and UppASD 6.0.2", "known_error": "On oxides and fluorides with a U it was mostly too low, and came within a quarter of the measured ordering temperature for 7 of 9 in our first test but only 1 of 11 in a second, where it gave 0.1 to 2 times the measured one, and it was far too high for a ferromagnetic iodide."}, "notes": ["These values belong to the calculated collinear order, which may well not be the real one, and another order would have others.", "The couplings are from the energies of collinear orders, with the relaxed crystal held. 22 runs were made, in cells of up to 84 atoms. The k-meshes have 12 to 36 points.", "The model leaves out anisotropy, which can hold a collinear order against a small gain.", "The Curie–Weiss temperature is much rougher than an ordering temperature, and can have the wrong sign where couplings compete.", "A coupling's neighbours are the number of such pairs that an atom of its first site has, on average.", "With the same couplings, quantum spins S would have mean-field and Curie–Weiss temperatures (S + 1)/S times as large as these classical ones.", "With a U the couplings and magnons may still be too strong. Classical spins order too low, which can hide that in the temperature.", "An element's sites are numbered as they come in the structure.", "The remaining notes are on the crystal's structure and ground state.", "In our tests on oxides of divalent Mn or Ni, the gap in r²SCAN with a U was mostly too narrow, by up to 1.8 eV.", "r²SCAN+U can choose the wrong magnetic order, or give one to a crystal that really has none."], "caution": "Some of these results are doubtful; see the notes after them.", "structure": {"cell": {"a": 9.906, "c": 6.234}, "sites": [["Mn", "4f", "1/3", "2/3", 0.0046], ["Mn", "6h", 0.2765, 0.0426, 0.25], ["As", "6h", 0.4074, 0.3843, 0.25], ["O", "6h", 0.1628, 0.6363, 0.25], ["O", "6h", 0.5389, 0.1453, 0.25], ["O", "12i", 0.0786, 0.3398, 0.538], ["Cl", "2a", 0, 0, 0.25]], "relaxed_in": "r²SCAN+U (U = 1.7 eV on Mn)", "starting_structure": "a measured one from the Crystallography Open Database"}, "values": {"neel_temperature_K": null, "mean_field_temperature_K": null, "curie_weiss_temperature_K": -74, "model_keeps_the_order": false, "magnon_bandwidth_meV": null, "mean_spins_with_what_they_induce_μB": {"Mn1": 5.0, "Mn2": 5.0}, "chief_couplings": [{"pair": "Mn1–Mn1", "distance_Å": 3.06, "neighbours": 1, "spins": "opposed", "J_meV": -5.05}, {"pair": "Mn1–Mn1", "distance_Å": 3.17, "neighbours": 1, "spins": "opposed", "J_meV": -0.69}, {"pair": "Mn1–Mn1", "distance_Å": 5.72, "neighbours": 3, "spins": "opposed", "J_meV": -0.58}, {"pair": "Mn1–Mn1", "distance_Å": 6.23, "neighbours": 2, "spins": "parallel", "J_meV": -0.2}, {"pair": "Mn1–Mn1", "distance_Å": 6.51, "neighbours": 6, "spins": "parallel", "J_meV": -0.03}, {"pair": "Mn1–Mn2", "distance_Å": 3.82, "neighbours": 3, "spins": "half opposed", "J_meV": -1.29}, {"pair": "Mn1–Mn2", "distance_Å": 4.31, "neighbours": 3, "spins": "half opposed", "J_meV": -0.18}, {"pair": "Mn1–Mn2", "distance_Å": 5.8, "neighbours": 3, "spins": "half opposed", "J_meV": -0.1}, {"pair": "Mn1–Mn2", "distance_Å": 6.11, "neighbours": 3, "spins": "half opposed", "J_meV": -0.25}, {"pair": "Mn1–Mn2", "distance_Å": 6.2, "neighbours": 3, "spins": "half opposed", "J_meV": -0.13}, {"pair": "Mn2–Mn2", "distance_Å": 4.03, "neighbours": 4, "spins": "opposed", "J_meV": -2.67}, {"pair": "Mn2–Mn2", "distance_Å": 4.42, "neighbours": 2, "spins": "parallel", "J_meV": -2.64}, {"pair": "Mn2–Mn2", "distance_Å": 5.81, "neighbours": 2, "spins": "opposed", "J_meV": -0.86}, {"pair": "Mn2–Mn2", "distance_Å": 5.98, "neighbours": 2, "spins": "opposed", "J_meV": 0.05}, {"pair": "Mn2–Mn2", "distance_Å": 6.02, "neighbours": 2, "spins": "parallel", "J_meV": 0.06}, {"pair": "Mn2–Mn2", "distance_Å": 6.23, "neighbours": 2, "spins": "parallel", "J_meV": -0.53}]}, "ground_state": {"method": "r²SCAN+U", "program": "dft", "energy_above_hull_meV_per_atom": 3, "magnetic_order": "antiferromagnetic"}, "notes_on_the_results": {"notes": ["They are fitted to E = −Σ J e·e over pairs of unit vectors, so a positive J favours parallel spins. There are 16 couplings, out to 6.5 Å, which take in those of longer bonds. The fit misses the energies by 0.01 meV per spin, where those energies span 13 meV per spin.", "All of one atom's couplings add up to: Mn1 +6.93, Mn2 +6.08 meV. In such a sum each counts as positive where it favours this order. In the model, parallel spins lie 13 meV per spin above this order, with the structure held.", "Cooled in UppASD, the model ends in a spiral or canted state, 0.92 meV per spin below this order. That gain is 22.2% of the cooled state's energy. In that state the Mn2–Mn2 pairs at 4.03 Å that are opposed in this order have a mean cosine of −0.50, and the Mn2–Mn2 pairs at 4.42 Å that are parallel in this order have a mean cosine of −0.50.", "In a classical Monte Carlo (UppASD) the cooled state orders at 11 K, against 35 K in mean field. Since that state isn't the collinear order that was calculated, neither of its temperatures is given as a value."]}, "run_times": {"this_property": ["r²SCAN+U single point, 22 runs (spin-polarised): from 12 s (42 atoms, 36 k-points) to 49 s (84 atoms, 12 k-points) on 16 vCPUs, summing to 11 min.", "UppASD, classical Heisenberg Monte Carlo temperature scan with the model's ground state (10 spins and 128 couplings per cell, supercells of some thousands of spins): 28 s on 16 vCPUs (Intel Xeon).", "Together these used 3.1 vCPU-hours."]}}